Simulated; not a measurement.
{"title": "As₂(g) → As₂*, on Ge(001)-2×1", "sort": "adsorption of a growth species", "process": "epitaxy on Ge from the vapour, or its doping, pretreatment or contamination", "equation": "As₂(g) → As₂*", "surface": "Ge(001)-2×1: rows of dimers, eight to a cell. It is clean. In the equation, * marks a group on the surface.", "molecules": ["diarsenic"], "series": [{"series": "adsorption of a growth species, as the crystal changes (reaction: As₂(g) → As₂*; face: (001)-2×1; cover: none)", "what_changes": "the crystal", "here": "Ge"}, {"series": "adsorption of a growth species, as the reaction changes (crystal: Ge; face: (001)-2×1; cover: none)", "what_changes": "the reaction", "here": "As₂(g) → As₂*"}], "method": {"slab": "The slab has 7 atomic layers, and was built at the bulk's r²SCAN+rVV10 lattice constants. Its lowest two layers are held, as is the underside's ending of H. The top's reconstruction and cover were chosen, and weren't tested against others. For this record DFT relaxed all but the 64 held atoms of the slab's 144 (Ge₁₁₂H₃₂), in a periodic cell of 16.00 by 16.00 Å at 90° (2.56 nm²) that is 25 Å high.", "dft": "Plane-wave PAW DFT in our DFT code, with a cutoff of 510 eV (around which the plane waves fade out), the single k-point (0.25, 0.25), Gaussian smearing of 0.02 eV and a dipole correction. Each gas is one molecule in a box, at the same cutoff. Structures were converged on r²SCAN+rVV10's own forces, to 0.03 eV/Å unless a doubt says otherwise, by our optimiser, in which a learned potential only chooses the next point. Each energy is then a single point with a search for lower electronic states, magnetic ones included. The values in HSE06-D3(BJ), rev-vdW-DF2 and RPBE are such single points on r²SCAN+rVV10's structures, and not those methods' own minima or saddles. RPBE has no dispersion term, so can put a state that dispersion binds, as it does a large adsorbed molecule, far too high.", "search": "Where a state's sites or forms were searched, that was done with the potential PET-MAD (PET-MAD-S 1.6, learned from r²SCAN without spin), with D3(BJ) added. DFT relaxed the lowest few, and its lowest is given, passing over any that were seen to have split or swapped atoms. A lower form may exist."}, "known_errors": ["This sort of step hasn't been checked against measurements. Where 17 of our saddles' energies from the gas were set against experiments, mostly for small molecules on silicon and metals, r²SCAN+rVV10 was off by 0.38 eV on average (70% of their mean size), and too low in 16. On the same structures the error was 0.30 eV (55%) in rev-vdW-DF2, 0.28 eV (51%) in RPBE.", "On our structures, mostly of non-metals, VASP's single points repeated 133 of r²SCAN+rVV10's barriers to 0.008 eV on average (1% of their mean size), and 159 reaction energies to 0.012 eV (1%). A finer k-mesh moved such values by under 0.01 eV on average (under 1%), and by 0.17 eV at most.", "Energies are electronic ones, extrapolated to no smearing, with no zero-point, thermal or entropy terms and no spin–orbit coupling. They hold for this slab and coverage, and the slab's size wasn't varied for this case."], "values": [{"quantity": "adsorption energy", "definition": "The energy with the molecule in the lowest place that was found, less that of the surface and the molecule apart, so it's negative where it binds. No path from the gas was calculated.", "eV": {"r²SCAN+rVV10": -3.04, "HSE06-D3(BJ)": -3.11, "rev-vdW-DF2": -2.42, "RPBE": -1.79}, "agreement": "The slab's 3 methods with dispersion agree on the sign, and span 0.69 eV, or 23% of r²SCAN+rVV10's value. RPBE, without dispersion, has the same sign as r²SCAN+rVV10."}], "states": {"about": "All of these are r²SCAN+rVV10's, unless a key names another method. An atom's number is its place in the cell, and a bonded neighbour is any atom within about 1.3 times the sum of the covalent radii, which at a saddle can be a mere contact. Bader's charges are left out where their basins were doubtful, and on a slab with covalent bonds between like atoms, where their signs can mislead. Löwdin's are on another scale, and are too positive by the electrons that their orbitals miss, as their mean shows. A slab's gap and edges are those of the whole thin slab at its k-points, surface states and underside included, so they aren't the material's own. Those points omit Γ, so they can overstate even the slab's gap, and serve only to compare states. Where a molecule has no bound empty level, its LUMO is a state of its box. The dipole is the whole cell's, and is positive where its positive end is on top.", "each": [{"state": "the surface", "formula": "Ge₁₁₂H₃₂", "forms_relaxed_by_dft": 2, "loewdin_charges_e": {"mean of all atoms": 0.03}, "gap_eV": {"r²SCAN+rVV10": 0.72, "HSE06-D3(BJ)": 1.07}, "band_edges_from_the_vacuum_eV": {"r²SCAN+rVV10": {"highest_filled": -5.14, "lowest_empty": -4.41}, "HSE06-D3(BJ)": {"highest_filled": -5.23, "lowest_empty": -4.15}}, "dipole_e_Å": -0.1}, {"state": "As₂ in the gas", "formula": "As₂", "bonded_neighbours_Å": {"As1": "As2 2.09", "As2": "As1 2.09"}, "loewdin_charges_e": {"As1": 0.06, "As2": 0.06, "mean of all atoms": 0.06}, "homo_lumo_gap_eV": {"r²SCAN+rVV10": 3.47, "HSE06-D3(BJ)": 4.04}}, {"state": "As₂ on the surface", "formula": "Ge₁₁₂As₂H₃₂", "forms_relaxed_by_dft": 8, "bonded_neighbours_Å": {"As145": "As146 2.46, Ge11 2.50, Ge12 2.53", "As146": "As145 2.46, Ge16 2.50, Ge15 2.53"}, "loewdin_charges_e": {"As145": 0.02, "As146": 0.02, "mean of all atoms": 0.03}, "gap_eV": {"r²SCAN+rVV10": 0.61, "HSE06-D3(BJ)": 0.95}, "band_edges_from_the_vacuum_eV": {"r²SCAN+rVV10": {"highest_filled": -5.06, "lowest_empty": -4.44}, "HSE06-D3(BJ)": {"highest_filled": -5.15, "lowest_empty": -4.2}}, "dipole_e_Å": -0.18, "positions_Å": "Ge11 8.82 8.11 15.18; Ge12 11.29 8.06 15.21; Ge15 8.72 11.94 15.21; Ge16 11.18 11.89 15.18; As145 10.01 8.77 17.28; As146 9.99 11.23 17.28"}]}, "run_times": ["relaxations with the learned potential PET-MAD and D3(BJ) (146 atoms): 501 s on 8 vCPUs (AMD EPYC).", "r²SCAN+rVV10 relaxation in our DFT code, with the learned potential PET-MAD choosing the steps, 10 runs (144 to 146 atoms): 106 to 600 s each on 16 vCPUs (AMD EPYC, Intel Xeon).", "r²SCAN+rVV10 single point in our DFT code, with a search for lower electronic states, 10 runs (144 to 146 atoms): 188 to 879 s each on 16 vCPUs (AMD EPYC, AMD EPYC 9755, Intel Xeon).", "rev-vdW-DF2 single point in our DFT code, with a search for lower electronic states, 2 runs (144 to 146 atoms): 129 to 194 s each on 16 vCPUs (AMD EPYC).", "RPBE single point in our DFT code, with a search for lower electronic states, 2 runs (144 to 146 atoms): 130 to 203 s each on 16 vCPUs (AMD EPYC, Intel Xeon).", "HSE06-D3(BJ) single point in our DFT code, with a search for lower electronic states (144 atoms): 38 s on one H200.", "r²SCAN+rVV10 relaxation of a molecule in our DFT code, with the learned potential PET-MAD choosing the steps (2 atoms): 14 s on 8 vCPUs (AMD EPYC).", "r²SCAN+rVV10 single point of a molecule in our DFT code, with a search for lower electronic states (2 atoms): 20 s on 8 vCPUs (AMD EPYC).", "rev-vdW-DF2 single point of a molecule in our DFT code, with a search for lower electronic states (2 atoms): 10 s on 8 vCPUs (AMD EPYC).", "RPBE single point of a molecule in our DFT code, with a search for lower electronic states (2 atoms): 8 s on 8 vCPUs (AMD EPYC).", "HSE06-D3(BJ) single point of a molecule in our DFT code, with a search for lower electronic states (2 atoms): 11 s on 8 vCPUs (AMD EPYC).", "ωB97M-V single point of a molecule in our DFT code, with a search for lower electronic states (2 atoms): 32 s on 8 vCPUs (AMD EPYC).", "a run of our DFT code that needed more memory (146 atoms): 594 s on 16 vCPUs (AMD EPYC).", "HSE06-D3(BJ) single point in our DFT code, with a search for lower electronic states (146 atoms): 1,487 s on 32 vCPUs (Intel Xeon)."]}